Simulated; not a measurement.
{"material": "amorphous SiO₂/largely crystalline HfO₂ with an oxide layer of 75% Mo and 25% Ge", "family": "dipole layers between amorphous silica and largely crystalline hafnia", "design": {"dopant": "Ge", "codopant": "Mo", "share": 75}, "added_cations_1e14_per_cm2": {"Ge": 1.81, "Mo": 5.44}, "method": "Learned potentials made this structure. NEP89 quenched the two films, and PET-MAD relaxed them, and then, with every mass set to 25 u, melted the middle of the stack at 5000 K, held it at 3200 K for 4.5 ps, cooled it to 1400 K in 9 ps and then to 100 K, and relaxed it. r²SCAN at 500 eV (PAW, Γ point, dipole correction) then relaxed it for up to 12 steps, towards 0.12 eV/Å. Atoms tagged 0 stayed where the potentials put them, and those tagged 2 moved as one body. The undoped stacks' and crystalline oxides' values were calculated beforehand in the DFT code, with the same PAW files. A threshold shift is the vacuum step of a blank, which is the same stack with a layer of HfO₂, less this stack's.", "check_against_measurements": "This method missed its check: for six elements, differences between mean shifts were 0.32 V off, where 0.25 was allowed and predicting no change gives 0.44. That supports a large change's direction, and not its size. The other quantities are unchecked. No measured shift was compared for Ge. No measured shift was compared for Mo.", "limits": "There is no silicon channel, gate metal or fixed charge, and the layer was put at the interface by hand. The potentials have no explicit long-range electrostatics. PET-MAD's energies favour large dipoles more than r²SCAN's do, so it probably exaggerates differences between layers. The slab's free faces can set its gap. The melt's height is fixed by an assumed volume for each oxide, which the added thickness mostly repeats.", "note": "This is one small glass. Its step scatters from glass to glass by 0.6 to 1.2 V, depending on the layer, so only the mean of many is a prediction. A state's shares are as the DFT code divides it among the atoms, and another division would give other shares.", "zero_of_the_shifts": "The blank only adds HfO₂ to HfO₂, which should shift nothing, yet its vacuum step lies 0.26 ± 0.05 V from that of the stack with no layer, for an unknown cause. So the zero of these shifts is unsure by about that much, and those from the blank were mostly more negative than the measured ones. This layer's mean shift is negative from the blank and positive from the stack with no layer, so the calculation doesn't show which way it moves a threshold.", "threshold_shift_of_all_cells_V": {"mean": -0.179, "standard_error": 0.084, "cells": 123, "mean_from_the_stack_with_no_layer": 0.086}, "r2SCAN": {"vacuum_step_hafnia_less_silica_eV": -0.565, "slab_gap_eV": 1.416, "highest_filled_state_shares": {"O": 0.94, "Si": 0.0, "Hf": 0.04, "Mo": 0.01, "Ge": 0.0}, "lowest_empty_state_shares": {"O": 0.36, "Si": 0.02, "Hf": 0.0, "Mo": 0.61, "Ge": 0.0}, "threshold_shift_V": -0.711, "largest_force_left_eV_per_angstrom": 0.099, "dopants": {"Ge": {"effective_coordination_number": 3.87, "oxygen_bond_angstrom": 1.753, "share_of_its_oxygens_on_Si": 0.0, "share_of_its_oxygens_on_Hf": 0.62}, "Mo": {"effective_coordination_number": 4.22, "oxygen_bond_angstrom": 1.806, "share_of_its_oxygens_on_Si": 0.31, "share_of_its_oxygens_on_Hf": 0.27}}, "Si_O_Si_bridges": 44, "oxygens_on_one_Si": 8, "O_O_bonds": 0}, "structure_from_the_learned_potentials": {"cell_angstrom": [10.5, 10.5, 30.0], "elements": "O O O O O O Si O Si Si Si O O O O O Si Si Si O O O O O O Si Si Si O O O Si O O O O Si O O O O Si O O O O Si Si O O Si Si O O Si O O O O O Si Si Si Si O O O Si O O O Si O O Hf O O Hf Hf Hf O O O Hf O O O O Hf O O O Hf O O Hf O O O O Hf O Hf O O Hf O O O O O O Hf Hf Hf O Hf Hf O O O Hf Hf O Hf O O O Hf O Hf O O O O O O O O Hf Hf O O Hf Mo O O O O O O Mo Mo O O O O Mo O O O O Ge O O O O O O Mo O O Mo Ge", "tags": "010001100100101110101101100111011110100001101111011100001100000110101010222211121121122122122121222111221222211122111111122211121211212121222211111111111111111111111111111111", "positions_angstrom": [[2.609, 7.785, 8.063], [5.856, 5.537, 11.387], [5.663, 5.964, 8.28], [4.306, 8.141, 6.114], [8.296, 1.01, 5.951], [6.012, 8.089, 11.367], [9.268, 3.268, 11.367], [8.242, 5.737, 7.275], [5.286, 4.387, 8.214], [1.61, 7.008, 11.867], [10.488, 8.053, 6.228], [6.395, 3.799, 7.204], [2.786, 3.0, 11.437], [2.153, 3.563, 5.494], [5.629, 3.704, 9.614], [1.272, 9.725, 9.214], [1.672, 4.153, 11.389], [8.825, 5.439, 5.788], [1.292, 8.147, 8.9], [3.838, 4.085, 7.552], [4.358, 1.335, 9.799], [2.205, 5.51, 12.052], [0.274, 1.742, 5.784], [7.788, 3.926, 11.368], [5.885, 10.233, 12.979], [6.728, 1.001, 6.281], [0.624, 3.317, 6.029], [4.493, 0.297, 13.634], [7.613, 6.812, 9.648], [9.931, 0.292, 10.726], [6.477, 1.127, 7.909], [5.501, 0.419, 9.036], [7.664, 7.189, 14.711], [6.434, 10.442, 10.3], [5.358, 2.814, 11.883], [6.797, 8.0, 7.299], [0.561, 3.257, 9.088], [1.538, 8.068, 5.711], [9.853, 0.628, 7.979], [2.889, 5.972, 6.039], [6.051, 10.086, 5.858], [3.443, 8.014, 14.077], [1.206, 1.791, 9.347], [4.785, 4.361, 5.135], [3.689, 0.809, 12.325], [1.402, 4.417, 9.818], [4.046, 1.993, 11.289], [0.263, 0.465, 9.325], [9.567, 6.902, 5.49], [9.574, 3.117, 9.774], [6.535, 9.58, 11.663], [6.895, 6.756, 11.117], [9.976, 4.324, 5.459], [4.895, 9.647, 8.179], [7.15, 6.618, 8.092], [6.222, 2.207, 5.298], [6.375, 9.176, 16.229], [1.353, 7.386, 10.322], [7.487, 4.775, 5.025], [0.604, 3.731, 7.583], [3.409, 4.463, 6.018], [5.507, 8.925, 6.861], [6.265, 3.812, 5.584], [6.184, 3.974, 11.111], [3.722, 9.571, 14.347], [0.049, 7.833, 7.88], [8.992, 2.01, 12.386], [2.859, 7.511, 6.479], [8.088, 6.643, 12.206], [9.984, 9.557, 5.88], [8.126, 9.404, 12.076], [9.77, 0.587, 6.372], [8.888, 3.618, 22.96], [1.895, 8.869, 22.967], [7.138, 10.282, 23.446], [3.638, 1.223, 24.975], [8.903, 6.998, 19.551], [3.654, 0.625, 19.104], [2.01, 3.515, 20.689], [5.39, 2.37, 24.548], [1.602, 6.993, 18.001], [8.629, 4.577, 19.043], [3.644, 8.914, 24.926], [0.163, 0.511, 19.518], [4.917, 1.485, 17.563], [1.891, 6.147, 23.158], [7.141, 6.473, 24.97], [9.266, 4.955, 14.02], [7.14, 5.032, 23.444], [1.891, 3.619, 22.963], [1.913, 9.952, 19.325], [5.393, 3.616, 22.962], [3.64, 10.282, 23.449], [7.003, 7.525, 21.102], [8.89, 8.867, 22.964], [6.986, 6.2, 19.526], [0.142, 6.473, 24.972], [5.389, 0.895, 23.16], [7.14, 1.224, 24.97], [0.095, 9.856, 21.354], [2.123, 8.694, 20.887], [9.498, 3.5, 16.515], [8.889, 2.37, 24.546], [3.642, 3.664, 24.92], [1.524, 4.959, 16.07], [1.892, 7.618, 24.55], [1.891, 0.896, 23.159], [0.14, 1.224, 24.973], [3.642, 6.471, 24.971], [0.035, 4.639, 21.143], [5.507, 4.936, 19.277], [3.548, 4.752, 21.377], [0.14, 10.284, 23.448], [3.641, 5.032, 23.444], [8.937, 8.543, 20.885], [4.932, 6.92, 16.664], [5.236, 3.742, 20.763], [0.919, 2.872, 17.118], [7.168, 4.879, 21.298], [5.542, 10.42, 19.536], [6.824, 2.435, 20.506], [5.391, 7.619, 24.546], [1.89, 2.37, 24.548], [0.14, 8.915, 24.924], [5.386, 8.798, 20.828], [3.768, 7.665, 20.613], [9.136, 1.796, 20.081], [8.89, 0.894, 23.158], [0.134, 5.953, 19.391], [5.389, 8.867, 22.961], [7.398, 0.713, 19.599], [7.314, 10.061, 21.319], [5.391, 6.144, 23.156], [3.67, 10.148, 21.306], [7.138, 8.915, 24.92], [10.307, 7.198, 15.118], [7.14, 3.666, 24.922], [2.117, 2.364, 15.572], [0.137, 3.666, 24.919], [0.14, 5.034, 23.445], [8.891, 7.619, 24.549], [8.891, 6.146, 23.158], [0.58, 7.389, 20.686], [8.679, 3.531, 20.843], [7.926, 10.198, 16.102], [0.06, 1.254, 17.698], [10.004, 6.051, 17.364], [7.237, 5.742, 17.048], [9.167, 9.197, 16.599], [4.705, 1.434, 14.751], [8.413, 0.254, 14.391], [6.112, 6.406, 15.324], [1.172, 6.602, 16.327], [1.195, 1.805, 20.609], [6.068, 4.853, 14.722], [8.925, 9.807, 19.331], [0.173, 3.836, 11.991], [9.235, 6.585, 13.7], [1.227, 4.185, 18.868], [4.258, 3.868, 16.395], [2.616, 1.947, 17.901], [7.66, 0.853, 17.419], [5.178, 8.513, 17.454], [0.282, 10.171, 13.211], [4.866, 7.201, 14.098], [3.829, 9.476, 17.71], [2.675, 7.932, 12.648], [0.145, 7.058, 12.563], [2.473, 7.447, 15.271], [3.859, 2.238, 16.305], [3.802, 2.43, 20.235], [6.038, 7.945, 18.872], [9.341, 0.213, 12.564], [8.715, 4.826, 17.221]]}, "structure_after_r2SCAN": {"cell_angstrom": [10.5, 10.5, 30.0], "elements": "O O O O O O Si O Si Si Si O O O O O Si Si Si O O O O O O Si Si Si O O O Si O O O O Si O O O O Si O O O O Si Si O O Si Si O O Si O O O O O Si Si Si Si O O O Si O O O Si O O Hf O O Hf Hf Hf O O O Hf O O O O Hf O O O Hf O O Hf O O O O Hf O Hf O O Hf O O O O O O Hf Hf Hf O Hf Hf O O O Hf Hf O Hf O O O Hf O Hf O O O O O O O O Hf Hf O O Hf Mo O O O O O O Mo Mo O O O O Mo O O O O Ge O O O O O O Mo O O Mo Ge", "tags": "010001100100101110101101100111011110100001101111011100001100000110101010222211121121122122122121222111221222211122111111122211121211212121222211111111111111111111111111111111", "positions_angstrom": [[2.609, 7.785, 8.063], [5.941, 5.529, 11.389], [5.663, 5.964, 8.28], [4.306, 8.141, 6.114], [8.296, 1.01, 5.951], [6.11, 8.091, 11.361], [9.36, 3.3, 11.376], [8.242, 5.737, 7.275], [5.286, 4.387, 8.214], [1.709, 7.036, 11.807], [10.488, 8.053, 6.228], [6.395, 3.799, 7.204], [2.841, 2.998, 11.449], [2.153, 3.563, 5.494], [5.648, 3.718, 9.614], [1.306, 9.734, 9.168], [1.767, 4.189, 11.37], [8.825, 5.439, 5.788], [1.295, 8.157, 8.883], [3.838, 4.085, 7.552], [4.397, 1.337, 9.79], [2.34, 5.55, 11.987], [0.274, 1.742, 5.784], [7.849, 3.882, 11.348], [6.006, 10.266, 12.925], [6.728, 1.001, 6.281], [0.624, 3.317, 6.029], [4.606, 0.309, 13.577], [7.649, 6.805, 9.621], [9.981, 0.327, 10.675], [6.477, 1.127, 7.909], [5.522, 0.408, 9.033], [7.724, 7.326, 14.548], [6.492, 10.429, 10.258], [5.419, 2.801, 11.872], [6.797, 8.0, 7.299], [0.643, 3.258, 9.084], [1.538, 8.068, 5.711], [9.853, 0.628, 7.979], [2.889, 5.972, 6.039], [6.051, 10.086, 5.858], [3.547, 8.038, 13.948], [1.278, 1.783, 9.287], [4.785, 4.361, 5.135], [3.757, 0.784, 12.284], [1.524, 4.401, 9.786], [4.101, 1.996, 11.282], [0.308, 0.478, 9.289], [9.567, 6.902, 5.49], [9.67, 3.131, 9.788], [6.643, 9.581, 11.623], [6.972, 6.749, 11.105], [9.976, 4.324, 5.459], [4.895, 9.647, 8.179], [7.15, 6.618, 8.092], [6.222, 2.207, 5.298], [6.422, 9.228, 16.057], [1.362, 7.379, 10.278], [7.487, 4.775, 5.025], [0.604, 3.731, 7.583], [3.409, 4.463, 6.018], [5.507, 8.925, 6.861], [6.265, 3.812, 5.584], [6.244, 3.964, 11.105], [3.854, 9.575, 14.284], [0.049, 7.833, 7.88], [9.192, 2.04, 12.401], [2.859, 7.511, 6.479], [8.221, 6.632, 12.116], [9.984, 9.557, 5.88], [8.238, 9.423, 12.003], [9.77, 0.587, 6.372], [8.964, 3.714, 22.739], [1.971, 8.965, 22.746], [7.215, 10.379, 23.224], [3.715, 1.319, 24.753], [8.982, 7.09, 19.333], [3.723, 0.722, 18.937], [2.091, 3.592, 20.492], [5.466, 2.466, 24.327], [1.7, 7.033, 17.861], [8.689, 4.662, 18.846], [3.72, 9.01, 24.704], [0.228, 0.596, 19.299], [5.028, 1.618, 17.453], [1.968, 6.243, 22.936], [7.217, 6.57, 24.748], [9.362, 5.031, 14.007], [7.216, 5.129, 23.223], [1.967, 3.716, 22.742], [1.981, 10.039, 19.103], [5.47, 3.712, 22.74], [3.716, 10.378, 23.228], [7.078, 7.617, 20.895], [8.966, 8.963, 22.742], [7.072, 6.286, 19.33], [0.218, 6.57, 24.75], [5.465, 0.992, 22.938], [7.217, 1.32, 24.749], [0.168, 9.949, 21.126], [2.184, 8.791, 20.671], [9.585, 3.545, 16.356], [8.966, 2.467, 24.324], [3.718, 3.761, 24.698], [1.594, 5.016, 15.894], [1.969, 7.714, 24.328], [1.967, 0.993, 22.938], [0.216, 1.321, 24.751], [3.718, 6.568, 24.749], [0.109, 4.73, 20.935], [5.618, 5.005, 19.037], [3.629, 4.851, 21.144], [0.217, 10.38, 23.227], [3.717, 5.129, 23.222], [9.01, 8.63, 20.674], [4.999, 6.958, 16.498], [5.316, 3.845, 20.549], [1.03, 2.934, 16.929], [7.246, 4.977, 21.079], [5.611, 10.49, 19.325], [6.907, 2.519, 20.352], [5.467, 7.715, 24.324], [1.967, 2.466, 24.326], [0.216, 9.011, 24.702], [5.451, 8.876, 20.62], [3.832, 7.763, 20.395], [9.21, 1.913, 19.797], [8.966, 0.99, 22.936], [0.206, 6.03, 19.214], [5.465, 8.964, 22.739], [7.456, 0.811, 19.417], [7.381, 10.156, 21.108], [5.467, 6.241, 22.934], [3.739, 10.243, 21.077], [7.214, 9.012, 24.699], [10.362, 7.332, 15.028], [7.217, 3.763, 24.7], [2.261, 2.424, 15.4], [0.214, 3.762, 24.697], [0.216, 5.13, 23.224], [8.967, 7.715, 24.327], [8.968, 6.242, 22.936], [0.648, 7.475, 20.488], [8.747, 3.608, 20.64], [7.98, 10.218, 15.976], [0.192, 1.29, 17.451], [10.08, 6.114, 17.176], [7.342, 5.826, 16.83], [9.184, 9.21, 16.54], [4.846, 1.466, 14.654], [8.546, 0.27, 14.278], [6.216, 6.455, 15.178], [1.263, 6.659, 16.193], [1.286, 1.88, 20.384], [6.238, 4.921, 14.526], [8.981, 9.9, 19.134], [0.25, 3.949, 11.963], [9.33, 6.655, 13.642], [1.287, 4.25, 18.667], [4.422, 3.962, 16.172], [2.73, 2.077, 17.733], [7.728, 0.922, 17.231], [5.205, 8.563, 17.27], [0.403, 10.139, 13.119], [4.943, 7.195, 13.94], [3.89, 9.581, 17.486], [2.784, 8.002, 12.513], [0.261, 7.063, 12.517], [2.544, 7.479, 15.112], [3.991, 2.34, 16.155], [3.89, 2.516, 20.059], [6.102, 8.019, 18.669], [9.454, 0.223, 12.53], [8.804, 4.879, 17.041]]}, "run_times": ["melt and quench of 2 cells with the learned potential PET-MAD, 64 runs (174 atoms): 3,781 to 7,024 s each on 4 vCPUs (AMD EPYC, Intel Xeon).", "r²SCAN relaxation, 128 runs (174 atoms): 132 to 1,080 s each on 16 vCPUs (AMD EPYC, Intel Xeon).", "HSE06 single point, 3 runs (174 atoms): 662 to 1,084 s each on 16 vCPUs (AMD EPYC, Intel Xeon)."]}